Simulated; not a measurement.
{"formula": "Sc5Co4Ir", "space_group": "P4/mmm", "property": "magnetic ground state among collinear orders", "method": {"name": "r²SCAN", "program": "dft", "known_error": "On metals of V to Ni other than oxides and halides in our tests, it told rightly whether a magnet has a net moment or is an antiferromagnet in 82 of 96, made strong magnets' net moments 14% too large on average, and gave moments to 13 of 22 that have no magnetic order. Its competing phases and elements may have used any of our builds. Put on one zero, their energies agreed within 0.13 meV per atom in nine of ten, but about one magnetic run in fifty ended in another state."}, "notes": ["The moments are spins alone, and a site's is that within a sphere whose radius is about 0.4 of its atom's shortest bond.", "A label such as Sc3 counts that element's sites, in the structure's order.", "The values with spin–orbit coupling rest on a further run, with no atom moved and the spins started along c. All the others leave it out.", "r²SCAN puts the magnetic metals Cr, Fe and Co too low in energy beside many of their compounds, so one that has been made can seem unstable, most of all where that element is among its competing phases.", "Plain r²SCAN's moments in the antiferromagnetic metals that we tested were about right where the measured ones are large, but 1 to 2 μB too high where those are about 2 μB or less. Plain r²SCAN also gives moments, small or large, to many metals that have no magnetic order."], "caution": "Some of these results are doubtful; see the notes after them.", "structure": {"cell": {"a": 3.171, "c": 15.606}, "sites": [["Sc", "1a", 0, 0, 0], ["Sc", "2g", 0, 0, 0.1978], ["Sc", "2g", 0, 0, 0.3957], ["Co", "2h", 0.5, 0.5, 0.0987], ["Co", "2h", 0.5, 0.5, 0.2963], ["Ir", "1d", 0.5, 0.5, 0.5]], "relaxed_in": "r²SCAN", "starting_structure": "a calculated one from the Alexandria database"}, "values": {"magnetic_order": "antiferromagnetic", "kind_of_order_is_decided_in_this_method": true, "net_moment_μB_per_formula_unit": 0.0, "site_moments_μB": {"Sc3": [0.18, -0.18], "Co1": [1.22, -1.22], "Co2": [1.17, -1.17], "Ir": [0.03, -0.03]}, "with_spin_orbit": {"sizes_of_spin_moments_μB": {"Sc": {"from": 0.0, "to": 0.18}, "Co": 1.19}}, "without_it_on_the_same_k_points": {"sizes_of_spin_moments_μB": {"Sc": {"from": 0.0, "to": 0.19}, "Co": 1.19}}, "list_of_orders": [{"order": "spins opposed in 2/5 of the Co1–Co1 pairs at 3.15 Å, none of the Co1–Co2 pairs at 3.15 Å and none of the Co2–Co2 pairs at 6.41 Å", "energy_meV_per_magnetic_atom": -6.6}, {"order": "the ground state's order (spins opposed in 1/5 of the Co1–Co1 pairs at 3.15 Å, all of the Co1–Co2 pairs at 3.15 Å and none of the Co2–Co2 pairs at 6.41 Å)", "energy_meV_per_magnetic_atom": -3.9}, {"order": "spins opposed in 1/5 of the Co1–Co1 pairs at 3.15 Å, all of the Co1–Co2 pairs at 3.15 Å and all of the Co2–Co2 pairs at 6.41 Å", "energy_meV_per_magnetic_atom": -2.8}, {"order": "parallel spins on Co1 and Co2", "energy_meV_per_magnetic_atom": 0}, {"order": "spins opposed in all of the Co1–Co1 pairs at 3.15 Å, none of the Co1–Co2 pairs at 3.15 Å and none of the Co2–Co2 pairs at 6.41 Å", "energy_meV_per_magnetic_atom": 118}]}, "ground_state": {"method": "r²SCAN", "program": "dft", "energy_above_hull_meV_per_atom": 15}, "notes_on_the_results": {"notes": ["By their coarse meshes of k-points, the list's energies can be several meV off.", "Spins are opposed in all of the Co1–Co1 pairs at 3.08 Å and in all of the Co1–Co2 pairs at 3.08 Å.", "This is the lowest state found from 28 collinear starts. The list's distances and energies, per Co, are from rougher runs with fewer k-points, on the structure relaxed from parallel spins. With the two compared states relaxed and with the full k-points, this state lies 14.0 meV per Co below the state whose large Co spins are parallel. The order that is lowest in the list ends 6.8 meV per Co above this one. The list leaves out further states, from +2.7 up.", "This order ends lower than in the list, after a relaxation that strains the crystal by up to 1.6%."]}}